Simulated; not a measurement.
{"formula": "Ca2Ag3F7", "space_group": "Cmc2_1", "property": "spin–orbit splittings at the band edges", "method": {"name": "r²SCAN with spin–orbit coupling", "program": "dft", "known_error": "In our tests on 11 semiconductors with no atom heavier than tellurium, r²SCAN's split-off energies were typically 5% under the measured ones (in Carrier and Wei, arXiv:cond-mat/0403409), while its gaps are usually too narrow, and its spin splittings have had only one test against measurement (Sakano et al., arXiv:1205.3005)."}, "notes": ["The bands, and so the gap, were made self-consistent with spin–orbit coupling, with no atom moved.", "Coordinates of k are in the reciprocal axes of the conventional cell.", "The remaining notes are on the crystal's structure and ground state.", "r²SCAN puts Cu's and Ag's filled d levels too high, so such a compound's gap is typically 1 to 2 eV too narrow, and can close."], "caution": "Some of these results are doubtful; see the notes after them.", "structure": {"cell": {"a": 21.08, "b": 5.689, "c": 6.081}, "sites": [["Ag", "4a", 0, 0.2208, 0], ["Ag", "8b", 0.2158, 0.3024, 0.1487], ["Ca", "8b", 0.102, 0.249, 0.5662], ["F", "4a", 0, 0.3799, 0.6209], ["F", "8b", 0.0698, 0.0548, 0.2684], ["F", "8b", 0.1393, 0.4509, 0.8585], ["F", "8b", 0.1951, 0.0802, 0.4679]], "relaxed_in": "r²SCAN", "starting_structure": "a calculated one from the Alexandria database"}, "values": {"r²SCAN_gap_without_the_coupling_eV": 1.86, "r²SCAN_gap_with_the_coupling_eV": 1.79, "valence_top_at": "near k = (1, 0.44, 0.03)", "conduction_bottom_at": "Γ", "valence_spin_splitting_meV": 9, "valence_spin_splitting_coefficient_α_eV_Å": 0.06, "conduction_spin_splitting_meV": 0, "conduction_spin_splitting_coefficient_α_eV_Å": "under 0.05"}, "ground_state": {"method": "r²SCAN", "program": "dft", "energy_above_hull_meV_per_atom": 74, "magnetic_order": "none"}, "notes_on_the_results": {"notes": ["r²SCAN's gap with the coupling, 1.79 eV, is well under HSE06's with spin–orbit coupling, 3.23, which can make the spin splittings many times too large.", "Without the coupling, neither edge is a threefold level that lies clear of the other bands, so no split-off energy is given.", "Spins at the valence edge: the band's two branches lie 8.5 meV apart. The edge lies 0.164 Å⁻¹ from the zone-boundary point k = (0.5, 0.5, 0), where time reversal makes them meet, and 1.8 meV higher than the band there. Near that point they part by 2αk, with a linear coefficient α of 0.06 eV Å roughly along [0 1 0] and next to nothing across it. The spins keep mostly to one axis, along [1 0 0]. Their component along it makes up 100% of their squared length, with each direction of k weighted by its splitting squared. Rashba's pattern makes up 50% of the spins' squared length, with the same weights.", "Spins at the conduction edge: the band's two branches lie within 1 meV of each other. Near Γ they have no splitting that is linear in k, or one with a coefficient under 0.05 eV Å. The fit gives about 0.008, which is too small to be resolved here."]}, "run_times": {"this_property": ["r²SCAN+SOC single point with band energies (24 atoms, 36 k-points, with a search for the band edges over many further k-points): 2.7 min on 16 vCPUs (AMD EPYC)."]}}